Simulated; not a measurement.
{"formula": "Ca2RuO4", "space_group": "I4/mmm", "property": "optical response and colour of a metal", "method": {"name": "r²SCAN", "program": "dft", "known_error": "In our tests on 21 metals, its reflectance near 633 nm missed the measured one by 4 percentage points in the median, but by 19 to 28 in copper, TiN and AuAl₂, and in an earlier test by 38 in VN."}, "notes": ["The spectrum is that of independent particles, without local fields or spin–orbit coupling. The free electrons' damping isn't calculated, but taken as 0.1 eV. The transitions between bands are smeared by 0.1 eV, and their lifetimes, which would smooth peaks and dips, are left out.", "A reflectance is a flat surface's at normal incidence, and the colour is that of its mirror reflection in daylight. They and ε are means over polarisations. The film is free-standing and has that mean ε, and the sunlight is AM1.5G. The sphere is far smaller than the wavelength, and a value for a range is a mean over photon energy.", "These are the figures of the magnetic order that is given, and can change much with that order. The plasma energy and colour can be far off if the moments are false.", "The lowest plasmon is taken as the first energy at which ε₁ rises through zero with an ε₂ under 2, or under 5 if that zero is sharp. The strongest peak of energy loss can lie far higher.", "The remaining notes are on the crystal's structure and ground state.", "Without a U, r²SCAN can turn an insulating oxide or halide with moments into a metal.", "r²SCAN can give a metal moments that are too large, or that the real one lacks, and can choose the wrong order."], "caution": "The crystal's structure or ground state is in some doubt; see the notes after the results.", "values": {"unscreened_plasma_energy_of_free_electrons_eV": 2.59, "least_unscreened_plasma_energy_over_polarisations_eV": 0.73, "polarisation_of_plasmon_and_onset": "across c", "lowest_plasmon_eV": 1.39, "interband_onset_eV": null, "width_of_clear_window_above_plasmon_eV": 0.91, "reflectance_percent": {"450 nm": 20, "550 nm": 18, "633 nm": 12, "650 nm": 12}, "permittivity_at_633_nm": {"ε1": 4.4, "ε2": 0.12}, "interband_ε2": {"0.5 eV": 1.5, "0.75 eV": 0.34, "1 eV": 0.15, "1.25 eV": 0.07, "1.5 eV": 0.01, "2 eV": 0.04, "3 eV": 2.3, "5 eV": 2.8}, "colour_CIELAB": {"L*": 49, "a*": -10, "b*": -4, "C*": 11}, "sunlight_absorbed_by_an_opaque_piece_percent": 72, "daylight_through_a_10_nm_film_percent": 85, "width_of_hyperbolic_range_eV": 0.89, "absorption_of_a_small_sphere_in_water_um2_per_um3": {"400 to 700 nm": 6.5, "700 to 1350 nm": 16}, "mean_interband_ε2_from_800_to_2500_nm": 0.27}, "structure": {"cell": {"a": 3.832, "c": 12}, "sites": [["Ca", "4e", 0, 0, 0.3527], ["Ru", "2a", 0, 0, 0], ["O", "4c", 0, 0.5, 0], ["O", "4e", 0, 0, 0.1688]], "relaxed_in": "r²SCAN", "starting_structure": "a calculated one from the Open Quantum Materials Database"}, "ground_state": {"method": "r²SCAN", "program": "dft", "energy_above_hull_meV_per_atom": 75, "magnetic_order": "ferromagnetic", "kind_of_order_is_decided_in_this_method": false}, "notes_on_the_results": {"notes": ["The free electrons' plasma energy is 2.59 eV (3.1 across c and 0.7 along c). The plasmon is given for light polarised across c, where the crystal conducts best. With the transitions between bands, the lowest plasmon lies at 1.39 eV, where that polarisation's ε₁ rises through zero and ε₂, with the free electrons' part, is 0.38. By axis, the lowest plasmons are: 1.39 eV across c and none under 8 eV (a zero at 0.33 eV is too damped) along c.", "Up to 8 eV, the mean ε₂ of the transitions between bands has local peaks of 3.5 at 2.6 eV and 6.9 at 7.1 eV. For light polarised across c, the ε₂ of the transitions between bands is already over 1 at 0.3 eV, the lowest energy that is looked at, so no onset is given. But it falls under 1 higher up. Counting only energies below 5 eV, it stays there longest from 0.58 eV, and that stretch ends at 2.31 eV. It stays under 1 from the plasmon up to 2.31 eV, which is a clear window of 0.91 eV.", "At 633 nm, depending on the polarisation, it reflects 9% across c and 18% along c, a contrast of 9 points.", "Between 0.5 and 5 eV, a small sphere of it in water absorbs with its most prominent peak at 1.10 eV, where its cross-section for each volume is 95 μm² per μm³ and ε is −3.5 + 0.82i for the polarisation that absorbs most. The sphere's plasmon needs ε₁ near −3.5 and a small ε₂.", "From 0.45 eV to 1.34 eV the crystal is hyperbolic: ε₁ is negative for one polarisation and positive for another, and in both larger in size than ε₂. The loss matters least at 0.84 eV, where ε is −9.9 + 1.8i across c and 4.4 + 0.35i along c. Its lower end is set by the positive ε₁, and just beyond it ε is 1.8 + 2.0i along c. Its upper end is set by the negative ε₁, and just beyond it ε is −0.41 + 0.43i across c.", "The remaining notes are on the crystal's structure and ground state.", "Another structure of this formula, a measured one (COD 1526044) in space group Pbca, lies 55 meV per atom below the crystal.", "The magnetic order is undecided, since the lowest states are too close to rank with confidence.", "The Ru ions lie on a symmetry axis and, by a rough count from the net moment, may have their d level partly filled, and no run started from a Jahn–Teller distortion that alternates from ion to ion. So r²SCAN could have missed a gap that needs such a distortion, or an order of the orbitals or charges.", "The ground state leaves out spin–orbit coupling, which is strong on Ru, and can change or remove the moments, and with them the order and any gap."]}, "run_times": {"this_property": ["r²SCAN single point with independent-particle optics (7 atoms, 1,600 k-points, 75 bands, k·p interpolation between the k-points, spin-polarised): 1.8 min on 4 vCPUs (AMD EPYC)."]}}